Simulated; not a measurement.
{"formula": "KNiIO6", "space_group": "P312", "property": "large polarons", "method": {"name": "r²SCAN, by Fröhlich's model and Feynman's solution of it, from the band masses, the Born charges and the vibrations at Γ", "program": "dft", "known_error": "In our tests on six simple semiconductors and halides, the electrons' coupling lay within 20% of the value that follows from measurements in five (listed by Devreese, arXiv:cond-mat/0004497) and was half of it in CuCl (whose measured phonon we took from memory), and holes, edges of d or f bands and compounds of Pb, Bi or Po weren't tested."}, "notes": ["Spin–orbit coupling is left out. Where an edge is made of the levels of I, other than s levels, it can change that carrier's mass severalfold, and the other values change with the mass.", "Masses are in electron masses, at the polar phonons' energy from each band edge, and α is the Fröhlich coupling. The model leaves out short-range forces, which can trap a carrier whatever its α.", "Here k is in the reciprocal vectors of the cell that is given.", "The remaining notes are on the crystal's structure and ground state.", "The gap in r²SCAN is typically 20 to 30% too narrow, by our tests."], "values": {"electron_frohlich_coupling": 4.24, "electron_polaron_binding_meV": 203, "electron_polaron_mass_m_e": 14, "hole_frohlich_coupling": 4.46, "hole_polaron_binding_meV": 216, "hole_polaron_mass_m_e": 19, "mean_longitudinal_polar_phonon_meV": 46}, "structure": {"cell": {"a": 4.954, "c": 6.076}, "sites": [["K", "1a", 0, 0, 0], ["Ni", "1d", "1/3", "2/3", 0.5], ["I", "1f", "2/3", "1/3", 0.5], ["O", "6l", 0.0028, 0.3769, 0.6733]], "relaxed_in": "r²SCAN", "starting_structure": "a calculated one from the Materials Project"}, "ground_state": {"method": "r²SCAN", "program": "dft", "energy_above_hull_meV_per_atom": 0, "magnetic_order": "none"}, "notes_on_the_results": {"notes": ["ε∞ is 4.36 and ε₀ is 7.80, and 1/ε∞ − 1/ε₀, as a mean over directions, is 0.104. The longitudinal polar modes that screen most lie between 14 and 87 meV. One mean stands for them only roughly.", "Electrons, at a point near k = (0.67, −0.33, 0.19): the conductivity mass is 4.7, and α uses ⟨√m⟩² = 4.6. Summed over the polar modes, α is 4.24, and with a mean phonon of 45 meV the length √(ħ/2mω) is 4.3 Å. The polaron is bound by 203 meV, and its mass is 14. By direction and band, the masses run from about 3.0 to 15 or more, so one mass stands for them only roughly. So heavy a carrier, with so short a length, may really be a small polaron, which this model doesn't describe. The band is no ellipsoid, and by a rough estimate its warping could change the polaron's mass by a tenth to a fifth.", "Holes, at K: the conductivity mass is 6.0, and α uses ⟨√m⟩² = 5.2. Summed over the polar modes, α is 4.46, and with a mean phonon of 45 meV the length √(ħ/2mω) is 4.0 Å. The polaron is bound by 216 meV, and its mass is 19. By direction and band, the masses run from about 3.8 to 13 or more, so one mass stands for them only roughly. So heavy a carrier, with so short a length, may really be a small polaron, which this model doesn't describe. The band is no ellipsoid, and by a rough estimate its warping could change the polaron's mass by a tenth to a fifth.", "Each band within 0.12 eV of an edge is calculated out to 0.4 Å⁻¹ from it, and interpolated smoothly between the calculated directions. The conductivity mass is from the carriers' mean squared speed in those bands, by Boltzmann's weights. Their kT is set to two fifths of the phonons' energy, so that a parabolic band's current would be carried at that energy.", "For the coupling and the range of masses, a band is taken as a parabola in each direction, which understates α and the polaron's mass where it flattens further out. Where it doesn't reach the phonons' energy, the parabola is fitted where it comes nearest to that, and is rough. In the coupling, a split-off band counts by its Boltzmann factor at 300 K, or is left out if it's over 0.04 eV away and flat in some direction. A polaron's mass is the conductivity mass times the factor that Feynman's whole solution gives for the ellipsoid that best fits its band."]}, "run_times": {"this_property": ["r²SCAN DFPT Γ-point phonons, permittivity and Born charges with their ground state (9 atoms, 150 k-points, further k-points of its own for the field's response): 22 s on 16 vCPUs (AMD EPYC).", "r²SCAN single point with band energies, 4 runs (9 atoms, 81 k-points): from 7 s (bands at 1 k-point) to 12 s (bands at 71 k-points) on 4 vCPUs (AMD EPYC), summing to 38 s.", "Together these used 8.4 vCPU-minutes."]}}